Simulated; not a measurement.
{"formula": "PdAg6Au", "space_group": "P-6m2", "property": "orbital make-up of the electronic states", "method": {"name": "r²SCAN, with Löwdin's projections of the states", "program": "our DFT code", "known_error": "In our tests on 61 crystals, our DFT code and VASP agreed within 0.05 eV on a centre and 1 point on a share nine times in ten, but another choice of orbitals often changes a share by 10 to 60% of itself, and typically moves a centre by 0.1 eV, or by 0.3 for an early metal's d and 0.7 for a metal's p."}, "notes": ["Our DFT code projects the states on free atoms' orbitals, made orthogonal by Löwdin's method, and our own script averages over energy, so counts and shares are approximate.", "A shell's centre is the mean energy of the middle 80% of its filled states, over all its element's atoms, and its marks are the means around their 10% and 90% points. Its count includes its share of the bonds, so a formally empty shell has one too.", "Energies are from the Fermi level, and states are counted down to −12 eV. A shell may have gaps between its marks, so its centre is a mean and needn't be a level. Weight in a distant band can pull a mark far out, and the centre too.", "Densities of states are of both spins, and are converged to about 5%, except beside narrow peaks and in dips. Those at the Fermi level are averaged over about 0.1 eV, so beside a steep edge they take in its tail.", "These states are calculated without spin–orbit coupling, which would split Au 5d."], "caution": "Some of these results are doubtful; see the notes after them.", "values": {"filled_shells": {"Pd 4d": {"electrons_per_atom": 9.6, "centre_eV": -2.09, "lower_mark_eV": -4.6, "upper_mark_eV": -1.3}, "Ag 4d": {"electrons_per_atom": 9.9, "centre_eV": -4.61, "lower_mark_eV": -6.0, "upper_mark_eV": -3.0}, "Au 5d": {"electrons_per_atom": 9.8, "centre_eV": -4.38, "lower_mark_eV": -6.1, "upper_mark_eV": -2.7}}, "states_at_the_fermi_level_per_eV_per_atom": 0.24, "mean_states_per_eV_per_atom_in_ranges_from_the_fermi_level": {"−1.5 to 0 eV": 0.32, "−0.3 to 0 eV": 0.24, "0 to 0.3 eV": 0.24, "0 to 1.5 eV": 0.26}, "shares_at_the_fermi_level_percent": {"Ag 4d": 12, "Pd 4d": 10, "Au 5d": 3, "the rest": 76}, "states_at_the_fermi_level_per_eV_per_atom_of_its_element": {"Pd 4d": 0.18, "Ag 4d": 0.037, "Au 5d": 0.047}}, "structure": {"cell": {"a": 5.752, "c": 4.742}, "sites": [["Pd", "1a", 0, 0, 0], ["Ag", "3j", 0.5003, 0.4997, 0], ["Ag", "3k", 0.8349, 0.1651, 0.5], ["Au", "1d", "1/3", "2/3", 0.5]], "relaxed_in": "r²SCAN", "starting_structure": "a calculated one from the Alexandria database"}, "ground_state": {"method": "r²SCAN", "program": "our DFT code", "energy_above_hull_meV_per_atom": 14, "magnetic_order": "none"}, "notes_on_the_results": {"notes": ["Within 1.5 eV of the Fermi level the density of states, per eV and atom and averaged over about 0.1 eV, is highest (0.91) at the lower end of that range. Within 1.5 eV of the Fermi level it is lowest (0.21) at the upper end of that range.", "The rest of the states lies in shells that aren't named, such as most elements' outer s, or in no orbital, as between the atoms. At the Fermi level it is so large that the named shells are a poor description. Most metals' empty p shells aren't projected on, so their neighbours' counts and shares take in part of that weight.", "The remaining notes are on the crystal's structure and ground state.", "The crystal lies 14 meV per atom above another structure of this formula, one from Alexandria in space group P4/mmm."]}, "run_times": {"this_property": ["Our DFT code, r²SCAN single point with density of states (8 atoms, 392 k-points, 2,366-point k-mesh for the density of states): 64 s on 4 vCPUs (AMD EPYC)."]}}